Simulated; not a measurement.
{"formula": "Ba4GeSb4", "space_group": "P4_2/nmc", "property": "relaxed structure and formation energy", "method": {"name": "r²SCAN+rVV10", "program": "dft"}, "notes": ["A learned potential took the relaxation's first steps, and DFT finished it. No distortion of lower symmetry was looked for, except any that an order of spins or orbitals brings, so the crystal may be unstable against one.", "The values with spin–orbit coupling rest on a further run, with no atom moved. All the others leave it out. The states at the Fermi level that it has with the coupling are averaged over about 0.1 eV.", "The hull is built from a list of measured and predicted phases of these elements, in the same method. Most of those were relaxed by a learned potential and then loosely by DFT, which in a few left the potential's cell as it was.", "The formation energy is relative to bcc Ba, diamond Ge and rhombohedral Sb.", "Our list of phases has no other structure of this formula, so none was compared."], "caution": "Some of these results are doubtful; see the notes after them.", "values": {"formation_energy_eV_per_atom": -1.058, "energy_above_hull_meV_per_atom": 31, "cohesive_energy_eV_per_atom": 3.74, "band_gap_eV": 0.06, "gap_is_direct": false, "least_direct_gap_eV": 0.07, "density_g_per_cm3": 5.19, "volume_Å3_per_atom": 39.44, "magnetic_order": "none", "formation_energy_with_spin_orbit_eV_per_atom": -1.062, "band_gap_with_spin_orbit_eV": 0.0, "states_at_fermi_level_with_spin_orbit_per_eV_per_atom": 0.05, "dimensions_of_bonding": 3, "is_polar": false, "nearest_neighbours_Å": {"Ge–Sb": 2.71, "Ba–Ge": 3.42}, "neighbours": {"Ba": "1 Ge at 3.42 Å and 6 Sb (3 at 3.55, 2 at 3.58 and 1 at 3.67 Å)", "Ge": "4 Sb at 2.71 Å and 4 Ba at 3.42 Å", "Sb": "1 Ge at 2.71 Å and 6 Ba (3 at 3.55, 2 at 3.58 and 1 at 3.67 Å)"}, "lowest_mixture_of_other_formulas": [{"formula": "Ba2GeSb2", "space_group": "P2_1/c", "share_of_atoms": 0.556, "formation_energy_eV_per_atom": -0.982, "structure_is_by_analogy": true}, {"formula": "Ba5Sb4", "space_group": "Cmce", "share_of_atoms": 0.25, "formation_energy_eV_per_atom": -1.316, "structure_is_from": "the Materials Project"}, {"formula": "Ba3Sb4", "space_group": "Fdd2", "share_of_atoms": 0.194, "formation_energy_eV_per_atom": -1.104, "structure_is_by_analogy": true}], "energy_above_that_mixture_meV_per_atom": 31}, "structure": {"origin_choice": 2, "cell": {"a": 9.939, "c": 7.187}, "sites": [["Ba", "8g", 0.25, 0.0134, 0.5552], ["Ge", "2a", 0.75, 0.25, 0.75], ["Sb", "8g", 0.25, 0.521, 0.0465]], "relaxed_in": "r²SCAN+rVV10", "before_relaxation": {"source": "a calculated one from the Alexandria database", "space_group": "P4_2/nmc", "origin_choice": 2, "cell": {"a": 10.042, "c": 7.271}, "sites": [["Ba", "8g", 0.25, 0.0125, 0.5551], ["Ge", "2a", 0.75, 0.25, 0.75], ["Sb", "8g", 0.25, 0.5199, 0.0459]]}}, "notes_on_the_results": {"notes": ["With a gap as narrow as this crystal's, r²SCAN+rVV10 can put the wrong valley lowest, as it does in Ge.", "No moments survive from a start with parallel spins.", "The band gap is indirect, from Γ to a point near k = (0, 0, 0.14). At their nearest, the two edges' k-points lie 0.12 Å⁻¹ apart. The least direct gap lies at Γ. Here k is in the reciprocal axes of the conventional cell.", "With spin–orbit coupling any gap is at most 0.04 eV.", "In r²SCAN+rVV10, a gap as narrow as this crystal's is often half the real one, or less."], "on_the_method": {"known_error": "On compounds with a large volume per atom in our tests, it missed measured formation enthalpies by 0.06 eV per atom and volumes by 1.7% on average. Its competing phases and elements may have used any of our builds. Put on one zero, their energies agreed within 0.13 meV per atom in nine of ten, but about one magnetic run in fifty ended in another state."}}, "run_times": {"relaxation_and_ground_state": ["The learned potential PET-MAD, first guess at the structure, which DFT may not use (18 atoms): 9 s on 4 vCPUs (AMD EPYC).", "r²SCAN+rVV10 single point, 3 runs (18 atoms): from 24 s (54 k-points, light settings) to 42 s (54 k-points) on 4 vCPUs (Intel Xeon), summing to 91 s.", "r²SCAN+rVV10 single point (18 atoms, 54 k-points, spin-polarised, light settings): 13 s on 16 vCPUs (Intel Xeon).", "r²SCAN+rVV10 relaxation, 3 runs (18 atoms): from 6 s (54 k-points, 2 steps) to 15 s (175 k-points, 2 steps) on 16 vCPUs, summing to 29 s.", "r²SCAN+rVV10 single point with band energies, 6 runs (18 atoms, 72 k-points): from 11 s (bands at 6 k-points) to 35 s (bands at 61 k-points) on 16 vCPUs (Intel Xeon), summing to 2.0 min.", "r²SCAN+rVV10+SOC single point with band energies (18 atoms, 54 k-points, bands at 11 k-points): 36 s on 16 vCPUs (Intel Xeon).", "r²SCAN+rVV10+SOC single point with density of states (18 atoms, 36 k-points, 288-point k-mesh for the density of states): 5.8 min on 16 vCPUs (AMD EPYC).", "Together these used 2.6 vCPU-hours."]}}